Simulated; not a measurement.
{"formula": "Sn(IO3)4", "space_group": "P-1", "property": "Mössbauer parameters", "of": {"nucleus": "119Sn"}, "method": {"name": "r²SCAN+rVV10", "program": "dft", "known_error": "In our tests its isomer shifts missed 27 measured ones by 0.12 mm/s on average, and its splittings were typically a quarter off, and too large for tin(II)."}, "notes": ["The parameters are for atoms at rest. Velocities are for the γ ray of 23.87 keV. The splitting has the sign of eQVzz, for the excited level's tabulated quadrupole moment Q of −132 mb (Stone, IAEA, INDC(NDS)-0833, 2021).", "The isomer shift is against CaSnO₃ or SnO₂, from the density at the nucleus by a straight line that is fitted to the measured shifts of 27 sites. How well it ranks similar crystals hasn't been tested.", "Spin–orbit coupling is left out, which can move the gradients at and beside Sn and I. In our tests it moved some heavy elements' by next to nothing, and Bi's in Bi₂Se₃ by over half.", "The remaining notes are on the crystal's structure and ground state.", "The gap in r²SCAN+rVV10 is typically 20 to 30% too narrow, by our tests."], "values": {"sites": {"Sn": {"isomer_shift_mm_per_s": 0.02, "quadrupole_splitting_mm_per_s": 0.48, "Vzz_1e21_V_per_m2": -5.68, "asymmetry": 0.35, "Vzz_axis": "at 31° to its shortest bond (to O)"}}}, "structure": {"cell": {"a": 5.054, "b": 6.196, "c": 8.338, "alpha": 88.43, "beta": 88.81, "gamma": 89.26}, "sites": [["Sn", "1a", 0, 0, 0], ["I", "2i", 0.0142, 0.2946, 0.6544], ["I", "2i", 0.4969, 0.2293, 0.2598], ["O", "2i", 0.1435, 0.2515, 0.8605], ["O", "2i", 0.1585, 0.563, 0.6209], ["O", "2i", 0.2143, 0.0563, 0.2], ["O", "2i", 0.2672, 0.1377, 0.5533], ["O", "2i", 0.3057, 0.7996, 0.9261], ["O", "2i", 0.3479, 0.4818, 0.2094]], "relaxed_in": "r²SCAN+rVV10", "starting_structure": "a measured one from the Crystallography Open Database"}, "ground_state": {"method": "r²SCAN+rVV10", "program": "dft", "energy_above_hull_meV_per_atom": 4, "magnetic_order": "none"}, "notes_on_the_results": {"notes": ["By Löwdin's projections, Sn's valence shell holds 0.81 s and 1.44 p electrons, of which the p orbital along the axis of Vzz holds 0.49 electrons, and the two across it 0.47 each on average. These counts move charge from anions to cations, so they compare only between sites with like neighbours, and to about 0.03 electron. In our tests an imbalance of under 0.2 electron followed the gradient poorly. In a few test crystals an s electron was worth about +3.6 mm/s of shift, and a p electron −0.4."]}, "run_times": {"this_property": ["r²SCAN+rVV10 single point with electric field gradients (17 atoms, 144 k-points): 19 s on 16 vCPUs (AMD EPYC).", "r²SCAN+rVV10 single point (17 atoms, 144 k-points): 20 s on 16 vCPUs (AMD EPYC).", "Together these used 10 vCPU-minutes."]}}